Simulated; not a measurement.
{"series": "A molecule breaks one of a surface atom's bonds (the etchant: HF; the proton's relay: H₂O; the surface: Si(100)-(2×1), with one H on each dimer atom; the site: 1; the bond: to *SiH (a dimer bond); the atom's end groups: F; the atom's bonds to the solid: 3)", "what_changes": "the O atoms in its back bonds", "about": "These values are gathered from the members' own records, and the series may have further members that aren't given here. A pair of members is compared in the methods that have both. The methods disagree on it if two put it in opposite orders, each by more than any stated margin, and it's otherwise too close to tell if one is within that margin. Signs are counted likewise. A percentage is null where the mean size is within the margin. Agreement between methods doesn't show that they're right.", "quantities": [{"quantity": "the barrier from the lowest earlier minimum on the surface to the saddle, in eV", "methods_and_checks": ["Plane-wave PAW DFT on slabs in the DFT code, with no zero-point terms. A learned potential proposed the structures, r²SCAN+rVV10 converged them, and any other method is a single point on those. Where 17 saddles from the same search were set against experiments, mostly for small molecules on silicon and metals, r²SCAN+rVV10's energy from the gas was off by 0.38 eV on average (70% of their mean size), and too low in 16. Against seven measured activation energies of eliminations from silanes, halodisilanes and germanes in the gas, r²SCAN+rVV10 with zero-point terms was off by 0.18 eV on average (8%), and missed our mark on the changes between like reactions (0.28 eV off, or about 100% of their mean size). On those molecules ωB97M-V (7%) and CCSD(T) (5%) met our marks. The highest step of one atom's removal didn't predict the measured activation energies of eight whole etches of Si and SiO₂, and missed our mark. Three of those, all by halogens or their atoms, had a stage for which no path to a stable product was found, and the other five were off by 0.8 eV on average (about 80%). RPBE has no dispersion term, so can put a state that dispersion binds, as it does a large adsorbed molecule, far too high. The methods' agreement is therefore also counted without it. A value “on a cluster” is a hybrid's on the slab, corrected to the named method on a cluster that is cut from it, and so isn't independent of that hybrid's."], "members": [{"member": "0", "note": "Its own record lists a doubt.", "r²SCAN+rVV10": 1.09, "CCSD(T) on a cluster": 1.34, "HSE06-D3(BJ)": 1.16, "rev-vdW-DF2": 1.12, "RPBE": 1.42, "ωB97M-V": 1.21}, {"member": "1", "note": "Its own record lists a doubt.", "r²SCAN+rVV10": 1.05, "CCSD(T) on a cluster": 1.33, "HSE06-D3(BJ)": 1.09, "rev-vdW-DF2": 1.05, "RPBE": 1.24, "ωB97M-V": 1.22}, {"member": "2", "note": "Its own record lists a doubt.", "r²SCAN+rVV10": 1.2, "CCSD(T) on a cluster": 1.5, "HSE06-D3(BJ)": 1.21, "rev-vdW-DF2": 1.17, "RPBE": 1.35, "ωB97M-V": 1.37}], "agreement": {"margin": 0.03, "all methods but CCSD(T) on a cluster and RPBE": {"on_each_member's_sign": {"agree": 3, "disagree": 0}, "on_each_pair's_order": {"agree": 2, "disagree": 0, "too_close_to_tell": 1}}, "all methods": {"on_each_member's_sign": {"agree": 3, "disagree": 0}, "on_each_pair's_order": {"agree": 1, "disagree": 1, "too_close_to_tell": 1}}, "HSE06-D3(BJ) against r²SCAN+rVV10": {"on_each_member's_sign": {"agree": 3, "disagree": 0}, "on_each_pair's_order": {"agree": 3, "disagree": 0}, "mean_difference": 0.04, "mean_absolute_difference_as_percent_of_the_mean_size": 3.6, "mean_absolute_difference_in_changes_between_members_as_percent_of_their_mean_size": 40.0}, "rev-vdW-DF2 against r²SCAN+rVV10": {"on_each_member's_sign": {"agree": 3, "disagree": 0}, "on_each_pair's_order": {"agree": 3, "disagree": 0}, "mean_difference": 0.0, "mean_absolute_difference_as_percent_of_the_mean_size": 1.8, "mean_absolute_difference_in_changes_between_members_as_percent_of_their_mean_size": 40.0}, "ωB97M-V against r²SCAN+rVV10": {"on_each_member's_sign": {"agree": 3, "disagree": 0}, "on_each_pair's_order": {"agree": 2, "disagree": 0, "too_close_to_tell": 1}, "mean_difference": 0.153, "mean_absolute_difference_as_percent_of_the_mean_size": 13.8, "mean_absolute_difference_in_changes_between_members_as_percent_of_their_mean_size": 33.3}, "CCSD(T) on a cluster against r²SCAN+rVV10": {"on_each_member's_sign": {"agree": 3, "disagree": 0}, "on_each_pair's_order": {"agree": 2, "disagree": 0, "too_close_to_tell": 1}, "mean_difference": 0.277, "mean_absolute_difference_as_percent_of_the_mean_size": 24.9, "mean_absolute_difference_in_changes_between_members_as_percent_of_their_mean_size": 33.3}, "RPBE against r²SCAN+rVV10": {"on_each_member's_sign": {"agree": 3, "disagree": 0}, "on_each_pair's_order": {"agree": 2, "disagree": 1}, "mean_difference": 0.223, "mean_absolute_difference_as_percent_of_the_mean_size": 20.1, "mean_absolute_difference_in_changes_between_members_as_percent_of_their_mean_size": 120.0}}}, {"quantity": "the largest rise on the whole way from the reactants to the products, any desorption included, in eV", "methods_and_checks": ["Plane-wave PAW DFT on slabs in the DFT code, with no zero-point terms. A learned potential proposed the structures, r²SCAN+rVV10 converged them, and any other method is a single point on those. Where 17 saddles from the same search were set against experiments, mostly for small molecules on silicon and metals, r²SCAN+rVV10's energy from the gas was off by 0.38 eV on average (70% of their mean size), and too low in 16. Against seven measured activation energies of eliminations from silanes, halodisilanes and germanes in the gas, r²SCAN+rVV10 with zero-point terms was off by 0.18 eV on average (8%), and missed our mark on the changes between like reactions (0.28 eV off, or about 100% of their mean size). On those molecules ωB97M-V (7%) and CCSD(T) (5%) met our marks. The highest step of one atom's removal didn't predict the measured activation energies of eight whole etches of Si and SiO₂, and missed our mark. Three of those, all by halogens or their atoms, had a stage for which no path to a stable product was found, and the other five were off by 0.8 eV on average (about 80%). RPBE has no dispersion term, so can put a state that dispersion binds, as it does a large adsorbed molecule, far too high. The methods' agreement is therefore also counted without it. A value “on a cluster” is a hybrid's on the slab, corrected to the named method on a cluster that is cut from it, and so isn't independent of that hybrid's."], "members": [{"member": "0", "note": "Its own record lists a doubt.", "r²SCAN+rVV10": 1.09, "CCSD(T) on a cluster": 1.34, "HSE06-D3(BJ)": 1.16, "rev-vdW-DF2": 1.12, "RPBE": 1.42, "ωB97M-V": 1.21}, {"member": "1", "note": "Its own record lists a doubt.", "r²SCAN+rVV10": 1.05, "CCSD(T) on a cluster": 1.33, "HSE06-D3(BJ)": 1.09, "rev-vdW-DF2": 1.05, "RPBE": 1.24, "ωB97M-V": 1.22}, {"member": "2", "note": "Its own record lists a doubt.", "r²SCAN+rVV10": 1.2, "CCSD(T) on a cluster": 1.5, "HSE06-D3(BJ)": 1.21, "rev-vdW-DF2": 1.17, "RPBE": 1.35, "ωB97M-V": 1.37}], "agreement": {"margin": 0.03, "all methods but CCSD(T) on a cluster and RPBE": {"on_each_member's_sign": {"agree": 3, "disagree": 0}, "on_each_pair's_order": {"agree": 2, "disagree": 0, "too_close_to_tell": 1}}, "all methods": {"on_each_member's_sign": {"agree": 3, "disagree": 0}, "on_each_pair's_order": {"agree": 1, "disagree": 1, "too_close_to_tell": 1}}, "HSE06-D3(BJ) against r²SCAN+rVV10": {"on_each_member's_sign": {"agree": 3, "disagree": 0}, "on_each_pair's_order": {"agree": 3, "disagree": 0}, "mean_difference": 0.04, "mean_absolute_difference_as_percent_of_the_mean_size": 3.6, "mean_absolute_difference_in_changes_between_members_as_percent_of_their_mean_size": 40.0}, "rev-vdW-DF2 against r²SCAN+rVV10": {"on_each_member's_sign": {"agree": 3, "disagree": 0}, "on_each_pair's_order": {"agree": 3, "disagree": 0}, "mean_difference": 0.0, "mean_absolute_difference_as_percent_of_the_mean_size": 1.8, "mean_absolute_difference_in_changes_between_members_as_percent_of_their_mean_size": 40.0}, "ωB97M-V against r²SCAN+rVV10": {"on_each_member's_sign": {"agree": 3, "disagree": 0}, "on_each_pair's_order": {"agree": 2, "disagree": 0, "too_close_to_tell": 1}, "mean_difference": 0.153, "mean_absolute_difference_as_percent_of_the_mean_size": 13.8, "mean_absolute_difference_in_changes_between_members_as_percent_of_their_mean_size": 33.3}, "CCSD(T) on a cluster against r²SCAN+rVV10": {"on_each_member's_sign": {"agree": 3, "disagree": 0}, "on_each_pair's_order": {"agree": 2, "disagree": 0, "too_close_to_tell": 1}, "mean_difference": 0.277, "mean_absolute_difference_as_percent_of_the_mean_size": 24.9, "mean_absolute_difference_in_changes_between_members_as_percent_of_their_mean_size": 33.3}, "RPBE against r²SCAN+rVV10": {"on_each_member's_sign": {"agree": 3, "disagree": 0}, "on_each_pair's_order": {"agree": 2, "disagree": 1}, "mean_difference": 0.223, "mean_absolute_difference_as_percent_of_the_mean_size": 20.1, "mean_absolute_difference_in_changes_between_members_as_percent_of_their_mean_size": 120.0}}}, {"quantity": "the saddle's energy from the gas, in eV", "methods_and_checks": ["Plane-wave PAW DFT on slabs in the DFT code, with no zero-point terms. A learned potential proposed the structures, r²SCAN+rVV10 converged them, and any other method is a single point on those. Where 17 saddles from the same search were set against experiments, mostly for small molecules on silicon and metals, r²SCAN+rVV10's energy from the gas was off by 0.38 eV on average (70% of their mean size), and too low in 16. Against seven measured activation energies of eliminations from silanes, halodisilanes and germanes in the gas, r²SCAN+rVV10 with zero-point terms was off by 0.18 eV on average (8%), and missed our mark on the changes between like reactions (0.28 eV off, or about 100% of their mean size). On those molecules ωB97M-V (7%) and CCSD(T) (5%) met our marks. The highest step of one atom's removal didn't predict the measured activation energies of eight whole etches of Si and SiO₂, and missed our mark. Three of those, all by halogens or their atoms, had a stage for which no path to a stable product was found, and the other five were off by 0.8 eV on average (about 80%). RPBE has no dispersion term, so can put a state that dispersion binds, as it does a large adsorbed molecule, far too high. The methods' agreement is therefore also counted without it. A value “on a cluster” is a hybrid's on the slab, corrected to the named method on a cluster that is cut from it, and so isn't independent of that hybrid's."], "members": [{"member": "0", "note": "Its own record lists a doubt.", "r²SCAN+rVV10": 0.17, "CCSD(T) on a cluster": 0.53, "HSE06-D3(BJ)": 0.34, "rev-vdW-DF2": 0.29, "RPBE": 1.14, "ωB97M-V": 0.35}, {"member": "1", "note": "Its own record lists a doubt.", "r²SCAN+rVV10": 0.1, "CCSD(T) on a cluster": 0.52, "HSE06-D3(BJ)": 0.28, "rev-vdW-DF2": 0.21, "RPBE": 0.96, "ωB97M-V": 0.34}, {"member": "2", "note": "Its own record lists a doubt.", "r²SCAN+rVV10": 0.32, "CCSD(T) on a cluster": 0.77, "HSE06-D3(BJ)": 0.48, "rev-vdW-DF2": 0.42, "RPBE": 1.13, "ωB97M-V": 0.57}], "agreement": {"margin": 0.03, "all methods but CCSD(T) on a cluster and RPBE": {"on_each_member's_sign": {"agree": 3, "disagree": 0}, "on_each_pair's_order": {"agree": 2, "disagree": 0, "too_close_to_tell": 1}}, "all methods": {"on_each_member's_sign": {"agree": 3, "disagree": 0}, "on_each_pair's_order": {"agree": 1, "disagree": 0, "too_close_to_tell": 2}}, "HSE06-D3(BJ) against r²SCAN+rVV10": {"on_each_member's_sign": {"agree": 3, "disagree": 0}, "on_each_pair's_order": {"agree": 3, "disagree": 0}, "mean_difference": 0.17, "mean_absolute_difference_as_percent_of_the_mean_size": 86.4, "mean_absolute_difference_in_changes_between_members_as_percent_of_their_mean_size": 9.1}, "rev-vdW-DF2 against r²SCAN+rVV10": {"on_each_member's_sign": {"agree": 3, "disagree": 0}, "on_each_pair's_order": {"agree": 3, "disagree": 0}, "mean_difference": 0.11, "mean_absolute_difference_as_percent_of_the_mean_size": 55.9, "mean_absolute_difference_in_changes_between_members_as_percent_of_their_mean_size": 9.1}, "ωB97M-V against r²SCAN+rVV10": {"on_each_member's_sign": {"agree": 3, "disagree": 0}, "on_each_pair's_order": {"agree": 2, "disagree": 0, "too_close_to_tell": 1}, "mean_difference": 0.223, "mean_absolute_difference_as_percent_of_the_mean_size": 113.6, "mean_absolute_difference_in_changes_between_members_as_percent_of_their_mean_size": 31.8}, "CCSD(T) on a cluster against r²SCAN+rVV10": {"on_each_member's_sign": {"agree": 3, "disagree": 0}, "on_each_pair's_order": {"agree": 2, "disagree": 0, "too_close_to_tell": 1}, "mean_difference": 0.41, "mean_absolute_difference_as_percent_of_the_mean_size": 208.5, "mean_absolute_difference_in_changes_between_members_as_percent_of_their_mean_size": 40.9}, "RPBE against r²SCAN+rVV10": {"on_each_member's_sign": {"agree": 3, "disagree": 0}, "on_each_pair's_order": {"agree": 2, "disagree": 0, "too_close_to_tell": 1}, "mean_difference": 0.88, "mean_absolute_difference_as_percent_of_the_mean_size": 447.5, "mean_absolute_difference_in_changes_between_members_as_percent_of_their_mean_size": 72.7}}}, {"quantity": "the adsorption energy, in eV", "methods_and_checks": ["Plane-wave PAW DFT on slabs in the DFT code, with no zero-point terms. A learned potential proposed the structures, r²SCAN+rVV10 converged them, and any other method is a single point on those. Where 17 saddles from the same search were set against experiments, mostly for small molecules on silicon and metals, r²SCAN+rVV10's energy from the gas was off by 0.38 eV on average (70% of their mean size), and too low in 16. Against seven measured activation energies of eliminations from silanes, halodisilanes and germanes in the gas, r²SCAN+rVV10 with zero-point terms was off by 0.18 eV on average (8%), and missed our mark on the changes between like reactions (0.28 eV off, or about 100% of their mean size). On those molecules ωB97M-V (7%) and CCSD(T) (5%) met our marks. The highest step of one atom's removal didn't predict the measured activation energies of eight whole etches of Si and SiO₂, and missed our mark. Three of those, all by halogens or their atoms, had a stage for which no path to a stable product was found, and the other five were off by 0.8 eV on average (about 80%). RPBE has no dispersion term, so can put a state that dispersion binds, as it does a large adsorbed molecule, far too high. The methods' agreement is therefore also counted without it. A value “on a cluster” is a hybrid's on the slab, corrected to the named method on a cluster that is cut from it, and so isn't independent of that hybrid's."], "members": [{"member": "0", "note": "Its own record lists a doubt.", "r²SCAN+rVV10": -0.91, "CCSD(T) on a cluster": -0.81, "HSE06-D3(BJ)": -0.81, "rev-vdW-DF2": -0.83, "RPBE": -0.28, "ωB97M-V": -0.86}, {"member": "1", "note": "Its own record lists a doubt.", "r²SCAN+rVV10": -0.95, "CCSD(T) on a cluster": -0.81, "HSE06-D3(BJ)": -0.81, "rev-vdW-DF2": -0.83, "RPBE": -0.28, "ωB97M-V": -0.87}, {"member": "2", "note": "Its own record lists a doubt.", "r²SCAN+rVV10": -0.88, "CCSD(T) on a cluster": -0.73, "HSE06-D3(BJ)": -0.73, "rev-vdW-DF2": -0.75, "RPBE": -0.22, "ωB97M-V": -0.8}], "agreement": {"margin": 0.03, "all methods but CCSD(T) on a cluster and RPBE": {"on_each_member's_sign": {"agree": 3, "disagree": 0}, "on_each_pair's_order": {"agree": 1, "disagree": 0, "too_close_to_tell": 2}}, "all methods": {"on_each_member's_sign": {"agree": 3, "disagree": 0}, "on_each_pair's_order": {"agree": 1, "disagree": 0, "too_close_to_tell": 2}}, "HSE06-D3(BJ) against r²SCAN+rVV10": {"on_each_member's_sign": {"agree": 3, "disagree": 0}, "on_each_pair's_order": {"agree": 1, "disagree": 0, "too_close_to_tell": 2}, "mean_difference": 0.13, "mean_absolute_difference_as_percent_of_the_mean_size": 14.2, "mean_absolute_difference_in_changes_between_members_as_percent_of_their_mean_size": 71.4}, "rev-vdW-DF2 against r²SCAN+rVV10": {"on_each_member's_sign": {"agree": 3, "disagree": 0}, "on_each_pair's_order": {"agree": 1, "disagree": 0, "too_close_to_tell": 2}, "mean_difference": 0.11, "mean_absolute_difference_as_percent_of_the_mean_size": 12.0, "mean_absolute_difference_in_changes_between_members_as_percent_of_their_mean_size": 71.4}, "ωB97M-V against r²SCAN+rVV10": {"on_each_member's_sign": {"agree": 3, "disagree": 0}, "on_each_pair's_order": {"agree": 1, "disagree": 0, "too_close_to_tell": 2}, "mean_difference": 0.07, "mean_absolute_difference_as_percent_of_the_mean_size": 7.7, "mean_absolute_difference_in_changes_between_members_as_percent_of_their_mean_size": 42.9}, "CCSD(T) on a cluster against r²SCAN+rVV10": {"on_each_member's_sign": {"agree": 3, "disagree": 0}, "on_each_pair's_order": {"agree": 1, "disagree": 0, "too_close_to_tell": 2}, "mean_difference": 0.13, "mean_absolute_difference_as_percent_of_the_mean_size": 14.2, "mean_absolute_difference_in_changes_between_members_as_percent_of_their_mean_size": 71.4}, "RPBE against r²SCAN+rVV10": {"on_each_member's_sign": {"agree": 3, "disagree": 0}, "on_each_pair's_order": {"agree": 1, "disagree": 0, "too_close_to_tell": 2}, "mean_difference": 0.653, "mean_absolute_difference_as_percent_of_the_mean_size": 71.5, "mean_absolute_difference_in_changes_between_members_as_percent_of_their_mean_size": 57.1}}}, {"quantity": "the reaction energy, in eV", "methods_and_checks": ["Plane-wave PAW DFT on slabs in the DFT code, with no zero-point terms. A learned potential proposed the structures, r²SCAN+rVV10 converged them, and any other method is a single point on those. Where 17 saddles from the same search were set against experiments, mostly for small molecules on silicon and metals, r²SCAN+rVV10's energy from the gas was off by 0.38 eV on average (70% of their mean size), and too low in 16. Against seven measured activation energies of eliminations from silanes, halodisilanes and germanes in the gas, r²SCAN+rVV10 with zero-point terms was off by 0.18 eV on average (8%), and missed our mark on the changes between like reactions (0.28 eV off, or about 100% of their mean size). On those molecules ωB97M-V (7%) and CCSD(T) (5%) met our marks. The highest step of one atom's removal didn't predict the measured activation energies of eight whole etches of Si and SiO₂, and missed our mark. Three of those, all by halogens or their atoms, had a stage for which no path to a stable product was found, and the other five were off by 0.8 eV on average (about 80%). RPBE has no dispersion term, so can put a state that dispersion binds, as it does a large adsorbed molecule, far too high. The methods' agreement is therefore also counted without it. A value “on a cluster” is a hybrid's on the slab, corrected to the named method on a cluster that is cut from it, and so isn't independent of that hybrid's."], "members": [{"member": "0", "note": "Its own record lists a doubt.", "r²SCAN+rVV10": -1.59, "CCSD(T) on a cluster": -1.57, "HSE06-D3(BJ)": -1.38, "rev-vdW-DF2": -1.43, "RPBE": -0.97, "ωB97M-V": -1.64}, {"member": "1", "note": "Its own record lists a doubt.", "r²SCAN+rVV10": -1.94, "CCSD(T) on a cluster": -1.95, "HSE06-D3(BJ)": -1.73, "rev-vdW-DF2": -1.74, "RPBE": -1.31, "ωB97M-V": -1.99}, {"member": "2", "note": "Its own record lists a doubt.", "r²SCAN+rVV10": -1.99, "CCSD(T) on a cluster": -2.03, "HSE06-D3(BJ)": -1.78, "rev-vdW-DF2": -1.82, "RPBE": -1.44, "ωB97M-V": -2.02}], "agreement": {"margin": 0.03, "all methods but CCSD(T) on a cluster and RPBE": {"on_each_member's_sign": {"agree": 3, "disagree": 0}, "on_each_pair's_order": {"agree": 2, "disagree": 0, "too_close_to_tell": 1}}, "all methods": {"on_each_member's_sign": {"agree": 3, "disagree": 0}, "on_each_pair's_order": {"agree": 2, "disagree": 0, "too_close_to_tell": 1}}, "HSE06-D3(BJ) against r²SCAN+rVV10": {"on_each_member's_sign": {"agree": 3, "disagree": 0}, "on_each_pair's_order": {"agree": 3, "disagree": 0}, "mean_difference": 0.21, "mean_absolute_difference_as_percent_of_the_mean_size": 11.4, "mean_absolute_difference_in_changes_between_members_as_percent_of_their_mean_size": 0.0}, "rev-vdW-DF2 against r²SCAN+rVV10": {"on_each_member's_sign": {"agree": 3, "disagree": 0}, "on_each_pair's_order": {"agree": 3, "disagree": 0}, "mean_difference": 0.177, "mean_absolute_difference_as_percent_of_the_mean_size": 9.6, "mean_absolute_difference_in_changes_between_members_as_percent_of_their_mean_size": 10.0}, "ωB97M-V against r²SCAN+rVV10": {"on_each_member's_sign": {"agree": 3, "disagree": 0}, "on_each_pair's_order": {"agree": 2, "disagree": 0, "too_close_to_tell": 1}, "mean_difference": -0.0433, "mean_absolute_difference_as_percent_of_the_mean_size": 2.4, "mean_absolute_difference_in_changes_between_members_as_percent_of_their_mean_size": 5.0}, "CCSD(T) on a cluster against r²SCAN+rVV10": {"on_each_member's_sign": {"agree": 3, "disagree": 0}, "on_each_pair's_order": {"agree": 3, "disagree": 0}, "mean_difference": -0.01, "mean_absolute_difference_as_percent_of_the_mean_size": 1.3, "mean_absolute_difference_in_changes_between_members_as_percent_of_their_mean_size": 15.0}, "RPBE against r²SCAN+rVV10": {"on_each_member's_sign": {"agree": 3, "disagree": 0}, "on_each_pair's_order": {"agree": 3, "disagree": 0}, "mean_difference": 0.6, "mean_absolute_difference_as_percent_of_the_mean_size": 32.6, "mean_absolute_difference_in_changes_between_members_as_percent_of_their_mean_size": 20.0}}}]}